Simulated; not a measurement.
{"title": "On amorphous HfOF₂, one Hf atom takes 1 Br in exchange for the surface's halide", "sort": "ligand exchange", "process": "A model of a step in thermal atomic layer etching. Materials and reagents are varied systematically, so this pair needn't be a known or workable etch.", "surface": "amorphous HfOF₂. The reacting atom is one of the top Hf atoms, chosen for its bonds to F. As prepared it has 6 F as neighbours, of which 1 F is terminal. But the starting surface here is a rebuilt form that a search found, 0.24 eV below the prepared one in r²SCAN+rVV10, in which the Hf atom has moved 2.1 Å and has 6 F and 1 O as neighbours.", "notation": "Each energy is that of its equation's right side less the left, so it's negative where energy is released. What isn't in square brackets is a gas.", "series": [{"series": "On fluorides and fluorinated surfaces, a metal atom takes 1 Br in exchange for the surface's halide", "what_changes": "the surface", "here": "amorphous HfOF₂"}, {"series": "On amorphous HfOF₂, one Hf atom takes 1 of an anionic ligand in exchange for the surface's halide", "what_changes": "the ligand", "here": "Br"}, {"series": "On amorphous HfOF₂, one Hf atom takes one Br after another", "what_changes": "their number", "here": 1}], "method": {"slab": "The slab is the lowest of 16 melts that were quenched within about 25 ps by the learned potential PET-MAD with D3(BJ). Both its sides were relaxed in r²SCAN+rVV10 before its lowest atoms were held. For this record DFT relaxed all but the 36 held atoms of the slab's 104 (Hf₂₆O₂₆F₅₂), in a periodic cell of 11.80 by 11.80 Å at 90° (1.39 nm²) that is 32.5 Å high.", "dft": "Plane-wave PAW DFT in our DFT code, with a cutoff of 570 eV (around which the plane waves fade out), the Γ point alone, Gaussian smearing of 0.02 eV and a dipole correction. Each gas is one molecule in a box, at the same cutoff. Structures were converged on r²SCAN+rVV10's own forces, to 0.03 eV/Å unless a doubt says otherwise, by our optimiser, in which a learned potential only chooses the next point. Each energy is then a single point with a search for lower electronic states, magnetic ones included. The values in HSE06-D3(BJ), rev-vdW-DF2, RPBE and ωB97M-V are such single points on r²SCAN+rVV10's structures, and not those methods' own minima or saddles. RPBE has no dispersion term, so can put a state that dispersion binds, as it does a large adsorbed molecule, far too high.", "search": "Each changed surface was searched with the potential PET-MAD-S 1.6, learned from r²SCAN without spin, with D3(BJ) added, in 144 to 624 relaxations from random starts, short hot dynamics, ligands placed anew and hops of anions. Only forms in which every ligand is whole and bonded to the reacting atom, and no other metal atom has moved by over 1.6 Å, were counted. Those counts include a deeper search, from new starts and with more moves of anions, for the surface without its Hf atom and 4 F. The vacancy was also searched without the limit on moves, which gained 0.1 eV at most. More starts were then made from these states' forms and their relatives' (with other ligands, or more or fewer, on this slab or a like one), and most were first relaxed and ranked with a second learned potential. Such a start led DFT to the given form of [the starting surface] and [the surface with 1 Br on its Hf atom and 1 F fewer]. This record's counts and times leave out that ranking, and the starts that weren't kept. Molecules' shapes and spins were searched with the learned potential OrbMol-v2. DFT relaxed the lowest one or few of each, and its own lowest is given. A lower form may exist."}, "known_errors": ["This sort missed our check against the temperatures at which chlorosilanes and TiCl₄ begin to etch fluoride powders, which tests only an order. Over 17 cases, the energy of an atom's whole removal from one flat face in r²SCAN+rVV10 put 28 of 38 like pairs (74%) in the measured order, where the mark was 75% and chance gives 50%. Those cases rest on seven slabs, and no other ligand or sort of surface was tested.", "A search with twice the effort and another seed led DFT to a form of one of the changed surfaces over 0.1 eV lower in 11 of 46 repeated cases (by up to 1.33 eV). Those repeats were made without any deeper search. On halides, slabs with 1.5 to 2.1 times the atoms changed 12 cases' energies by 0.076 eV on average (2.1% of their mean size), and by at most 0.22. VASP, on the same structures and where it found the same total moments, changed 26 cases' energies by 0.035 eV on average (1.3% of their mean size), and by at most 0.18. A finer k-mesh changed 24 cases' energies by 0.007 eV on average (0.2% of their mean size), and by at most 0.08.", "With two or more ligands on the atom, one search alone can miss a far lower form. ", "Molecules and crystals passed our check of the changes between like cases, against measured or tabulated enthalpies, which include the vibrations that these energies lack. r²SCAN+rVV10's mean errors, with their shares of the enthalpies' mean size, were 0.17 eV (5%) for 19 sublimations of halides, 0.10 eV (9%) for 13 gaseous dimers and adducts, 0.31 eV (33%) for 9 gas reactions that each exchange two to four F for Cl (half of it from InF₃ alone) and 0.33 eV (35%) for 4 reactions that form gaseous acetylacetonates. In the first two groups its values mostly lie above the enthalpies. On r²SCAN+rVV10's structures the four shares were 4, 8, 50 and 52% in HSE06-D3(BJ); 11, 10, 39 and 46% in rev-vdW-DF2; 43, 42, 41 and 53% in RPBE; 4, 5, 35 and 24% in ωB97M-V.", "Energies are electronic ones, extrapolated to no smearing, with no zero-point, thermal or entropy terms and no spin–orbit coupling. They hold for this slab and coverage, and the slab's size wasn't varied for this case.", "These are differences between minima. No barrier was calculated, nor any decomposition of the ligands, and each gas is the one written molecule, though some would condense or form larger ones."], "doubts": ["An amorphous surface has many unlike sites, and this is one site of one small model."], "values": [{"quantity": "energy to take up the last ligand from its acid", "definition": "[the starting surface] + HBr → [the surface with 1 Br on its Hf atom and 1 F fewer] + HF", "eV": {"r²SCAN+rVV10": 0.25, "HSE06-D3(BJ)": 0.12, "rev-vdW-DF2": 0.28, "RPBE": 0.33, "ωB97M-V": 0.24}, "agreement": "The 4 methods with dispersion agree on the sign, and span 0.16 eV, or 64% of r²SCAN+rVV10's value. RPBE, without dispersion, has the same sign as r²SCAN+rVV10."}, {"quantity": "energy for the atom to leave with its ligands", "definition": "[the surface with 1 Br on its Hf atom and 1 F fewer] → [the surface without its Hf atom and 4 F] + HfF₃Br", "eV": {"r²SCAN+rVV10": 3.11, "HSE06-D3(BJ)": 2.63, "rev-vdW-DF2": 2.19, "RPBE": 0.1, "ωB97M-V": 3.22}, "agreement": "The 4 methods with dispersion agree on the sign, and span 1.03 eV, or 33% of r²SCAN+rVV10's value. RPBE, without dispersion, has the same sign as r²SCAN+rVV10."}, {"quantity": "energy for the atom to leave as its plain halide", "definition": "[the starting surface] → [the surface without its Hf atom and 4 F] + HfF₄", "eV": {"r²SCAN+rVV10": 3.19, "HSE06-D3(BJ)": 2.64, "rev-vdW-DF2": 2.25, "ωB97M-V": 3.29}}, {"quantity": "energy of the whole removal from this site", "definition": "[the starting surface] + HBr → [the surface without its Hf atom and 4 F] + HfF₃Br + HF", "eV": {"r²SCAN+rVV10": 3.36, "HSE06-D3(BJ)": 2.75, "rev-vdW-DF2": 2.47, "ωB97M-V": 3.46}}, {"quantity": "energy to take up the last ligand from another reagent", "definition": "[the starting surface] + SiBr₄ → [the surface with 1 Br on its Hf atom and 1 F fewer] + SiFBr₃", "eV": {"r²SCAN+rVV10": -0.3, "HSE06-D3(BJ)": -0.28, "rev-vdW-DF2": -0.2, "RPBE": -0.12, "ωB97M-V": -0.29}, "agreement": "The 4 methods with dispersion agree on the sign, and span 0.10 eV, or 33% of r²SCAN+rVV10's value. RPBE, without dispersion, has the same sign as r²SCAN+rVV10."}, {"quantity": "energy of the whole removal from this site by that reagent", "definition": "[the starting surface] + SiBr₄ → [the surface without its Hf atom and 4 F] + HfF₃Br + SiFBr₃", "eV": {"r²SCAN+rVV10": 2.82, "HSE06-D3(BJ)": 2.35, "rev-vdW-DF2": 1.99, "RPBE": -0.02, "ωB97M-V": 2.93}, "agreement": "The 4 methods with dispersion agree on the sign, and span 0.94 eV, or 33% of r²SCAN+rVV10's value."}], "states": {"about": "All of these are r²SCAN+rVV10's, unless a key names another method. An atom's number is its place in the cell, and a bonded neighbour is any atom within about 1.3 times the sum of the covalent radii. A slab's gap and edges are those of the whole thin slab at its k-points, surface states and underside included, so they aren't the material's own. Where a molecule has no bound empty level, its LUMO is a state of its box. The dipole is the whole cell's, and is positive where its positive end is on top. Numbers differ from state to state. Positions are those of the reacting atom, its ligands and their bonded neighbours, or of the atoms around a vacancy, with the vacuum along +z.", "each": [{"state": "the starting surface", "formula": "Hf₂₆O₂₆F₅₂", "other_starts_relaxed_by_dft_lie_higher_by_eV": [0.24], "bonded_neighbours_Å": {"Hf59": "F48 1.88, F13 2.02, F25 2.12, F28 2.12, F46 2.13, F42 2.18, O89 2.20"}, "bonds_that_tie_it_to_the_surface_Å": {"Hf59": [2.02, 2.12, 2.12, 2.13, 2.18, 2.2]}, "bader_charges_e": {"Hf59": 2.86}, "gap_eV": {"r²SCAN+rVV10": 4.99, "HSE06-D3(BJ)": 6.2}, "band_edges_from_the_vacuum_eV": {"r²SCAN+rVV10": {"highest_filled": -8.75, "lowest_empty": -3.75}, "HSE06-D3(BJ)": {"highest_filled": -9.54, "lowest_empty": -3.34}}, "dipole_e_Å": -0.16, "positions_Å": "F13 4.50 -0.51 15.27; F25 7.27 -3.07 15.65; F28 6.74 0.88 15.06; F42 4.94 -2.58 16.37; F46 8.11 -1.32 14.35; F48 6.92 -0.79 17.37; Hf59 6.40 -1.14 15.60; O89 5.67 -2.30 13.86"}, {"state": "the surface with 1 Br on its Hf atom and 1 F fewer", "formula": "Hf₂₆O₂₆BrF₅₁", "other_starts_relaxed_by_dft_lie_higher_by_eV": [0.26, 0.31, 0.66, 0.75], "bonded_neighbours_Å": {"Hf58": "F13 2.02, F25 2.12, F28 2.12, F45 2.13, F47 2.18, O88 2.19, Br104 2.47"}, "bonds_that_tie_it_to_the_surface_Å": {"Hf58": [2.02, 2.12, 2.12, 2.13, 2.18, 2.19]}, "ligands'_bonds_to_metal_atoms_Å": ["Br: Br104–Hf58 2.47"], "rise_from_its_starting_place_Å": 0.02, "bader_charges_e": {"Hf58": 2.74, "Br104": -0.57}, "gap_eV": {"r²SCAN+rVV10": 4.43, "HSE06-D3(BJ)": 5.38}, "band_edges_from_the_vacuum_eV": {"r²SCAN+rVV10": {"highest_filled": -8.17, "lowest_empty": -3.75}, "HSE06-D3(BJ)": {"highest_filled": -8.71, "lowest_empty": -3.33}}, "dipole_e_Å": -0.15, "positions_Å": "F13 4.52 -0.52 15.29; F25 7.26 -3.10 15.64; F28 6.73 0.84 15.04; F45 8.12 -1.34 14.36; F47 4.94 -2.60 16.37; Hf58 6.40 -1.17 15.61; O88 5.68 -2.28 13.87; Br104 7.16 -0.67 17.92"}, {"state": "HBr", "formula": "HBr", "bonded_neighbours_Å": {"H1": "Br2 1.42"}, "bader_charges_e": {"H1": 0.13, "Br2": -0.13}}, {"state": "HF", "formula": "HF", "bonded_neighbours_Å": {"H1": "F2 0.92"}, "bader_charges_e": {"H1": 0.72, "F2": -0.72}}, {"state": "the surface without its Hf atom and 4 F", "formula": "Hf₂₅O₂₆F₄₈", "other_starts_relaxed_by_dft_lie_higher_by_eV": [0.02, 0.18, 0.25, 0.31], "bonded_neighbours_Å": {"O84": "Hf52 2.00, Hf49 2.10, Hf50 2.25", "F23": "Hf49 1.91", "Hf52": "F45 1.90, F11 2.25, O84 2.00, O91 2.01, O81 2.18, O86 2.30", "F26": "Hf61 1.88", "Hf49": "F23 1.91, F5 2.12, O99 2.01, O85 2.07, O84 2.10, O98 2.19", "Hf61": "F26 1.88, F47 2.04, F34 2.06, F6 2.07, F33 2.09, F9 2.13, F17 2.20", "F44": "Hf70 1.89", "Hf54": "O81 2.01, O96 2.01, O99 2.02, O94 2.08, F24 2.04, F36 2.16"}, "gap_eV": {"r²SCAN+rVV10": 5.14, "HSE06-D3(BJ)": 6.32}, "dipole_e_Å": -0.27, "positions_Å": "F23 4.69 -2.60 16.43; F26 7.35 1.70 15.04; F44 -0.54 -2.48 16.90; Hf49 3.75 -2.59 14.77; Hf52 7.45 -3.10 13.52; Hf54 4.78 -5.40 12.50; Hf61 6.44 1.83 13.40; O84 5.61 -2.37 13.82"}, {"state": "HfF₃Br", "formula": "HfBrF₃", "bonded_neighbours_Å": {"Hf1": "F4 1.88, F3 1.88, F2 1.88, Br5 2.47"}, "bader_charges_e": {"Hf1": 2.65, "F2": -0.69, "F3": -0.69, "F4": -0.69, "Br5": -0.6}, "homo_lumo_gap_eV": {"r²SCAN+rVV10": 6.44, "HSE06-D3(BJ)": 7.35}, "positions_Å": "Hf1 8.19 8.30 8.04; F2 8.30 9.47 6.57; F3 8.07 6.54 7.39; F4 9.76 8.46 9.05; Br5 6.22 8.85 9.42"}, {"state": "HfF₄", "formula": "HfF₄", "bonded_neighbours_Å": {"Hf1": "F5 1.89, F2 1.89, F4 1.89, F3 1.89"}, "bader_charges_e": {"Hf1": 2.78, "F5": -0.69}}, {"state": "SiBr₄", "formula": "SiBr₄", "bonded_neighbours_Å": {"Si1": "Br4 2.19, Br3 2.19, Br5 2.19, Br2 2.19"}, "bader_charges_e": {"Si1": 2.72, "Br5": -0.68}}, {"state": "SiFBr₃", "formula": "SiBr₃F", "bonded_neighbours_Å": {"Si1": "F2 1.58, Br3 2.18, Br4 2.18, Br5 2.18"}, "bader_charges_e": {"Si1": 2.94, "F2": -0.86, "Br5": -0.69}}]}, "run_times": ["r²SCAN+rVV10 relaxation in our DFT code, with the learned potential PET-MAD choosing the steps, 19 runs (99 to 104 atoms): 48 to 334 s each on 16 vCPUs (AMD EPYC, AMD EPYC 9755, Intel Xeon, Intel Xeon 6975P-C).", "r²SCAN+rVV10 single point in our DFT code, with a search for lower electronic states, 19 runs (99 to 104 atoms): 113 to 368 s each on 16 vCPUs (AMD EPYC, AMD EPYC 9755, Intel Xeon).", "search for low forms with the learned potential PET-MAD and D3(BJ), 5 runs (99 to 104 atoms): 821 to 4,129 s each on 16 vCPUs (AMD EPYC, Intel Xeon).", "search for low forms with the learned potential PET-MAD and D3(BJ) (104 atoms): 1,740 s on 32 vCPUs (AMD EPYC).", "rev-vdW-DF2 single point in our DFT code, with a search for lower electronic states, 4 runs (99 to 104 atoms): 53 to 162 s each on 16 vCPUs (AMD EPYC, AMD EPYC 9755).", "RPBE single point in our DFT code, with a search for lower electronic states, 4 runs (99 to 104 atoms): 50 to 140 s each on 16 vCPUs (AMD EPYC, AMD EPYC 9755, Intel Xeon).", "HSE06-D3(BJ) single point in our DFT code, with a search for lower electronic states, 2 runs (104 atoms): 24 s each on one H100.", "ωB97M-V single point in our DFT code, with a search for lower electronic states, 2 runs (104 atoms): 55 to 63 s each on one H100.", "search for a molecule's low forms with the learned potential OrbMol-v2, 6 runs (2 to 5 atoms): 9 to 16 s each on 8 vCPUs (AMD EPYC, Intel Xeon).", "r²SCAN+rVV10 relaxation of a molecule in our DFT code, with the learned potential OrbMol-v2 choosing the steps, 6 runs (2 to 5 atoms): 12 to 24 s each on 16 vCPUs (AMD EPYC).", "r²SCAN+rVV10 single point of a molecule in our DFT code, with a search for lower electronic states, 6 runs (2 to 5 atoms): 32 to 120 s each on 8 vCPUs (AMD EPYC, Intel Xeon).", "rev-vdW-DF2 single point of a molecule in our DFT code, with a search for lower electronic states, 6 runs (2 to 5 atoms): 18 to 67 s each on 8 vCPUs (AMD EPYC, Intel Xeon).", "RPBE single point of a molecule in our DFT code, with a search for lower electronic states, 6 runs (2 to 5 atoms): 9 to 17 s each on 8 vCPUs (AMD EPYC).", "HSE06-D3(BJ) single point of a molecule in our DFT code, with a search for lower electronic states, 2 runs (2 atoms): 19 to 21 s each on 8 vCPUs (AMD EPYC).", "ωB97M-V single point of a molecule in our DFT code, with a search for lower electronic states, 2 runs (2 atoms): 59 to 66 s each on 8 vCPUs (AMD EPYC).", "HSE06-D3(BJ) single point in our DFT code, with a search for lower electronic states, 2 runs (99 atoms): 599 to 848 s each on 16 vCPUs (AMD EPYC, Intel Xeon).", "ωB97M-V single point in our DFT code, with a search for lower electronic states, 2 runs (99 atoms): 1,665 to 1,842 s each on 16 vCPUs (AMD EPYC).", "HSE06-D3(BJ) single point of a molecule in our DFT code, with a search for lower electronic states (5 atoms): 26 s on 16 vCPUs (AMD EPYC).", "ωB97M-V single point of a molecule in our DFT code, with a search for lower electronic states (5 atoms): 93 s on 16 vCPUs (Intel Xeon).", "HSE06-D3(BJ) single point of a molecule in our DFT code, with a search for lower electronic states, 3 runs (5 atoms): 11 s each on one H200.", "ωB97M-V single point of a molecule in our DFT code, with a search for lower electronic states, 2 runs (5 atoms): 17 s each on one H100.", "ωB97M-V single point of a molecule in our DFT code, with a search for lower electronic states (5 atoms): 17 s on one H200."]}